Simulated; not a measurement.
{"formula": "MgMnV4O12", "space_group": "C2", "property": "band gap and magnetic moments under pressure", "method": {"name": "r²SCAN+U (U = 1.7 eV on Mn and 1 eV on V), from cells of slightly less and more volume with the shape and atoms relaxed, at 0 K", "program": "dft", "known_error": "In our tests of r²SCAN on nine mostly stiff crystals without moments, the gap's dE/d ln V was on average 1.0 eV from the measured one and its dE/dP 7 meV per GPa, though a soft crystal's error per GPa can be many times that, and those tests say nothing of a magnet's slopes."}, "notes": ["The remaining notes are on the crystal's structure and ground state.", "In our tests on oxides of divalent Mn or Ni, the gap in r²SCAN with a U was mostly too narrow, by up to 1.8 eV.", "r²SCAN+U can choose the wrong magnetic order, or give one to a crystal that really has none."], "caution": "The crystal's structure or ground state is in some doubt; see the notes after the results.", "values": {"gap_slope_with_pressure_meV_per_GPa": -72.6, "gap_slope_with_log_volume_eV": 4.08, "least_direct_gap_slope_with_log_volume_eV": 4.18, "log_moment_slope_with_log_volume": -0.13, "hydrostatic_bulk_modulus_GPa": 56.2}, "structure": {"cell": {"a": 10.07, "b": 9.054, "c": 5.814, "beta": 110.85}, "sites": [["Mg", "2a", 0, 0, 0], ["Mn", "2b", 0, 0.8253, 0.5], ["V", "4c", 0.2017, 0.3229, 0.9932], ["V", "4c", 0.2032, 0.5014, 0.4971], ["O", "4c", 0.1182, 0.9897, 0.383], ["O", "4c", 0.1196, 0.835, 0.8957], ["O", "4c", 0.1366, 0.407, 0.6996], ["O", "4c", 0.1413, 0.4191, 0.202], ["O", "4c", 0.1466, 0.1511, 0.9734], ["O", "4c", 0.1503, 0.6743, 0.4736]], "relaxed_in": "r²SCAN+U (U = 1.7 eV on Mn and 1 eV on V)", "starting_structure": "a calculated one from the Materials Project"}, "ground_state": {"method": "r²SCAN+U", "program": "dft", "energy_above_hull_meV_per_atom": 0, "band_gap_eV": 1.92, "magnetic_order": "ferromagnetic", "kind_of_order_is_decided_in_this_method": false}, "notes_on_the_results": {"notes": ["With 2% less and more volume (steps of 0.02 in ln V), and the shape and atoms relaxed, in the same magnetic order, the pressure changes by +1.17 and −1.08 GPa, which is a bulk modulus of 56.2 GPa. Each 1% of volume changes a by 0.26%, b by 0.45% and c by 0.24%, and the angles too.", "The r²SCAN+U gap changes by −78 meV when squeezed and by +85 meV when stretched, so dE/d ln V is 4.08 eV and dE/dP is −72.6 meV per GPa.", "The least direct gap changes by −80 meV when squeezed and by +87 meV when stretched, so its dE/d ln V is 4.18 eV and its dE/dP is −74.3 meV per GPa.", "The integral of the spin density's size, which is 0.29 μB per atom, changes by +0.26% when squeezed and by −0.26% when stretched, so d ln m/d ln V is −0.13. The net moment doesn't change.", "The remaining notes are on the crystal's structure and ground state.", "The crystal's relaxation began in space group P1 with 18 atoms in the primitive cell, and ended within 0.03 Å of the higher symmetry of space group C2.", "The magnetic order is undecided, since the lowest states are too close to rank with confidence.", "The gap depends on the order: in r²SCAN+U and on the same k-points, another state, with opposed spins and no net moment, has a gap that is 0.06 eV wider."]}, "run_times": {"this_property": ["r²SCAN+U relaxation in a fixed cell, 9 runs (18 atoms, 175 k-points, spin-polarised): from 51 s (1 step) to 2.2 min (6 steps) on 16 vCPUs (AMD EPYC), summing to 16 min.", "r²SCAN+U single point with band energies, 3 runs (18 atoms, 175 k-points, spin-polarised): from 46 s to 46 s (both of those: bands at 74 k-points) on 16 vCPUs (AMD EPYC), summing to 2.3 min.", "Together these used 4.9 vCPU-hours."]}}